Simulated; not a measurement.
{"formula": "Ti5SiSb2", "space_group": "I4/mcm", "property": "optical response and colour of a metal", "method": {"name": "r²SCAN", "program": "dft", "known_error": "In our tests on 21 metals, its reflectance near 633 nm missed the measured one by 4 percentage points in the median, but by 19 to 28 in copper, TiN and AuAl₂, and in an earlier test by 38 in VN."}, "notes": ["The spectrum is that of independent particles, without local fields or spin–orbit coupling. The free electrons' damping isn't calculated, but taken as 0.1 eV. The transitions between bands are smeared by 0.1 eV, and their lifetimes, which would smooth peaks and dips, are left out.", "A reflectance is a flat surface's at normal incidence, and the colour is that of its mirror reflection in daylight. They and ε are means over polarisations. The film is free-standing and has that mean ε, and the sunlight is AM1.5G. The sphere is far smaller than the wavelength, and a value for a range is a mean over photon energy.", "The lowest plasmon is taken as the first energy at which ε₁ rises through zero with an ε₂ under 2, or under 5 if that zero is sharp. The strongest peak of energy loss can lie far higher. Over 8 eV ε₁ often grazes zero, so the plasmon can be many eV wide, and another zero could have counted. Its energy hasn't been tested against measurement."], "structure": {"cell": {"a": 10.409, "c": 5.1}, "sites": [["Ti", "4b", 0, 0.5, 0.25], ["Ti", "16k", 0.073, 0.2088, 0], ["Si", "4a", 0, 0, 0.25], ["Sb", "8h", 0.1638, 0.6638, 0]], "relaxed_in": "r²SCAN", "starting_structure": "a calculated one from the Materials Project"}, "values": {"unscreened_plasma_energy_of_free_electrons_eV": 2.5, "least_unscreened_plasma_energy_over_polarisations_eV": 1.94, "polarisation_of_plasmon_and_onset": "along c", "lowest_plasmon_eV": 18.27, "interband_onset_eV": null, "reflectance_percent": {"450 nm": 46, "550 nm": 43, "633 nm": 46, "650 nm": 47}, "permittivity_at_633_nm": {"ε1": 1.9, "ε2": 14}, "interband_ε2": {"0.5 eV": 61, "0.75 eV": 48, "1 eV": 34, "1.25 eV": 26, "1.5 eV": 22, "2 eV": 14, "3 eV": 13, "5 eV": 11}, "colour_CIELAB": {"L*": 72, "a*": 2, "b*": -2, "C*": 3}, "sunlight_absorbed_by_an_opaque_piece_percent": 47, "daylight_through_a_10_nm_film_percent": 31, "width_of_hyperbolic_range_eV": 0.0, "absorption_of_a_small_sphere_in_water_um2_per_um3": {"400 to 700 nm": 16, "700 to 1350 nm": 6.2}, "mean_interband_ε2_from_800_to_2500_nm": 36}, "ground_state": {"method": "r²SCAN", "program": "dft", "energy_above_hull_meV_per_atom": 0, "magnetic_order": "none"}, "notes_on_the_results": {"notes": ["The free electrons' plasma energy is 2.50 eV (1.9 across c and 3.3 along c). The plasmon is given for light polarised along c, where the crystal conducts best. That polarisation's ε₁ first rises through zero at 1.78 eV, but with an ε₂ of 16 that is too damped to count as a plasmon. The lowest zero that is sharp, or has little loss, is the plasmon at 18.27 eV.", "Up to 8 eV, the mean ε₂ of the transitions between bands has a local peak of 11 at 6.2 eV. For light polarised along c, the ε₂ of the transitions between bands is already over 1 at 0.3 eV, the lowest energy that is looked at, so no onset is given. A clear window, in which it stays under 1 just above the plasmon, is looked for only where the plasmon lies under 5 eV.", "At 633 nm, depending on the polarisation, it reflects 45% across c and 48% along c, a contrast of 3 points.", "The absorption of a small sphere of it in water has no strong, clear peak between 0.5 and 5 eV, but rises to 43 μm² per μm³ by 5 eV. The sphere's plasmon needs ε₁ near −3.5 and a small ε₂.", "From 6.13 eV to 6.38 eV, ε₁ is negative for one polarisation and positive for another, and that is the widest of several such stretches. But to count as hyperbolic it has to be larger in size than ε₂ in both, and no such range is 0.05 eV wide. Within that stretch it comes nearest at 6.24 eV, where ε is −1.0 + 11i across c and 2.5 + 12i along c."]}, "run_times": {"this_property": ["r²SCAN single point with independent-particle optics (16 atoms, 320 k-points, 80-point k-mesh for the optics, 227 bands, k·p interpolation between the k-points): 2.0 min on 4 vCPUs (AMD EPYC)."]}}